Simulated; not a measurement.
{"formula": "Ba2SnTe4", "space_group": "P2_1/c", "property": "Mössbauer parameters", "of": {"nucleus": "119Sn"}, "method": {"name": "r²SCAN+rVV10", "program": "dft", "known_error": "In our tests its isomer shifts missed 27 measured ones by 0.12 mm/s on average, and its splittings were typically a quarter off, and too large for tin(II)."}, "notes": ["The parameters are for atoms at rest. Velocities are for the γ ray of 23.87 keV. The splitting has the sign of eQVzz, for the excited level's tabulated quadrupole moment Q of −132 mb (Stone, IAEA, INDC(NDS)-0833, 2021).", "The isomer shift is against CaSnO₃ or SnO₂, from the density at the nucleus by a straight line that is fitted to the measured shifts of 27 sites. How well it ranks similar crystals hasn't been tested.", "Spin–orbit coupling is left out, which can move the gradients at and beside Sn and Te. In our tests it moved some heavy elements' by next to nothing, and Bi's in Bi₂Se₃ by over half.", "Where the asymmetry is near 1, the signs and Vzz's axis say little.", "The remaining notes are on the crystal's structure and ground state.", "Without spin–orbit coupling, a narrow gap in r²SCAN+rVV10 of a compound of Sb, Te, Hg or Tl can be too wide as well as too narrow.", "With spin–orbit coupling a gap in r²SCAN+rVV10 is usually too narrow, so it needn't be nearer the real one than the gap without."], "caution": "The crystal's structure or ground state is in some doubt; see the notes after the results.", "values": {"sites": {"Sn": {"isomer_shift_mm_per_s": 1.87, "quadrupole_splitting_mm_per_s": 0.24, "Vzz_1e21_V_per_m2": -2.55, "asymmetry": 0.97, "Vzz_axis": "towards a neighbouring Te"}}}, "structure": {"cell": {"a": 8.98, "b": 10.096, "c": 13.217, "beta": 114.03}, "sites": [["Ba", "4e", 0.0365, 0.1361, 0.3393], ["Ba", "4e", 0.4067, 0.1199, 0.1549], ["Sn", "4e", 0.3091, 0.6813, 0.9909], ["Te", "4e", 0.0701, 0.6339, 0.4612], ["Te", "4e", 0.2522, 0.6246, 0.7738], ["Te", "4e", 0.2693, 0.0285, 0.6118], ["Te", "4e", 0.3997, 0.1869, 0.8893]], "relaxed_in": "r²SCAN+rVV10", "starting_structure": "a guess, made by putting other elements into another crystal's structure, and relaxing or resizing it with learned potentials"}, "ground_state": {"method": "r²SCAN+rVV10", "program": "dft", "energy_above_hull_meV_per_atom": 16, "magnetic_order": "none"}, "notes_on_the_results": {"notes": ["By Löwdin's projections, Sn's valence shell holds 1.37 s and 2.30 p electrons, of which the p orbital along the axis of Vzz holds 0.77 electrons, and the two across it 0.76 each on average. These counts move charge from anions to cations, so they compare only between sites with like neighbours, and to about 0.03 electron. In our tests an imbalance of under 0.2 electron followed the gradient poorly. In a few test crystals an s electron was worth about +3.6 mm/s of shift, and a p electron −0.4.", "The remaining notes are on the crystal's structure and ground state.", "An estimate puts this formula's other structure higher. It rests on a stored DFT result in the DFT code's r²SCAN, shifted by a fit to the scale of the DFT code's r²SCAN+rVV10. Only the shift depends on a structure that a learned potential relaxed.", "The ground state's band edges weren't searched for again with spin–orbit coupling, so its gap with that may be too wide."]}, "run_times": {"this_property": ["r²SCAN+rVV10 single point with electric field gradients (28 atoms, 40 k-points): 32 s on 16 vCPUs (AMD EPYC).", "r²SCAN+rVV10 single point (28 atoms, 40 k-points): 53 s on 16 vCPUs (AMD EPYC).", "Together these used 23 vCPU-minutes."]}}